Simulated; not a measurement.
{"formula": "Sb3SBr7", "space_group": "Cm", "property": "effective masses", "method": {"name": "r²SCAN+rVV10 without spin–orbit coupling or phonons, as the bare bands' conductivity masses, averaged over each edge's carriers at 300 K", "program": "The DFT code and BoltzTraP2 26.3.1", "known_error": "In our tests against HSE06 with spin–orbit coupling, r²SCAN's mean masses were 8% off for the electrons of 12 semiconductors and 13% off for the holes of nine, which were mostly too light."}, "notes": ["A carrier's mass is the harmonic mean over directions.", "The distance to the next band is the least at one k-point, among the states within 0.1 eV of the edge.", "Spin–orbit coupling on its heavy atoms can change the masses markedly.", "Coordinates of k are in the reciprocal axes of the conventional cell.", "The remaining notes are on the crystal's structure and ground state.", "The gap of a halide in r²SCAN+rVV10 is typically 25 to 35% too narrow, by our tests."], "structure": {"cell": {"a": 12.54, "b": 8.013, "c": 9.503, "beta": 131.22}, "sites": [["Sb", "2a", 0, 0, 0], ["Sb", "4b", 0.2572, 0.2432, 0.4759], ["S", "2a", 0.0639, 0, 0.315], ["Br", "2a", 0.4721, 0, 0.6537], ["Br", "2a", 0.5527, 0, 0.3198], ["Br", "2a", 0.9823, 0, 0.6449], ["Br", "4b", 0.2449, 0.2594, 0.1929], ["Br", "4b", 0.313, 0.2605, 0.8652]], "relaxed_in": "r²SCAN+rVV10", "starting_structure": "a calculated one from the Alexandria database"}, "values": {"electron_mass_mₑ": 0.47, "electron_masses_by_direction_mₑ": {"along b": 0.34, "at 6° from the normal to the ab plane": 0.37, "at 6° from a": 1.3}, "electron_mass_within_layers_mₑ": 0.36, "electron_density_of_states_mass_mₑ": 0.51, "effective_density_of_conduction_states_at_300_K_per_cm3": 9.1e+18, "conduction_bottom_at": "zone-boundary point k = (1, 0, −0.5)", "distance_to_the_next_conduction_band_eV": 0.55, "hole_mass_mₑ": 1.6, "hole_masses_by_direction_mₑ": {"at 14° from c": 0.84, "along b": 2.6, "at 14° from the normal to the bc plane": 3.8}, "hole_mass_within_layers_mₑ": 1.4, "hole_density_of_states_mass_mₑ": 4.8, "effective_density_of_valence_states_at_300_K_per_cm3": 2.6e+20, "valence_top_at": "near k = (0.49, 0.42, −0.54)", "distance_to_the_next_valence_band_eV": 0.12}, "ground_state": {"method": "r²SCAN+rVV10", "program": "dft", "energy_above_hull_meV_per_atom": 34, "magnetic_order": "none"}, "run_times": {"this_property": ["r²SCAN+rVV10 single point with band energies, 6 runs (11 atoms, 3×3×3 k-mesh): from 5 s (bands at 57 k-points) to 32 s (bands at 320 k-points) on 16 vCPUs, summing to 1.9 min.", "r²SCAN+rVV10 single point with band energies (11 atoms, 3×3×3 k-mesh, bands at 1 k-point): 15 s on 4 vCPUs (Intel Xeon).", "BoltzTraP2, band interpolation and Boltzmann transport (11 atoms, 4 bands, 608 irreducible k-points): 25 s on 4 vCPUs (Intel Xeon).", "Together these used 33 vCPU-minutes."]}}